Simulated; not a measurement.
{"material": "amorphous Sb₂₁S₆₁Te₁₈", "nominal_atomic_percent": {"S": 61.0, "Sb": 21.0, "Te": 18.0}, "how_its_cells_were_made": "A learned potential (a NEP) cooled 6 melts of about 100 atoms (starting temperature 1200 K) at 0.7 K/ps, under 0.3 GPa, and another, PET-MAD, annealed them. VASP, in r²SCAN+rVV10 without spin, then relaxed each glass's atoms and volume at 0 K. The melts were cooled under a load, which was chosen to bring six trial glasses near their measured densities. So fast a quench leaves more disorder than a real glass has, and the composition may really crystallise or unmix.", "cells": 6, "density": {"method": "The volume that VASP's r²SCAN+rVV10 gave after the learned potential's quench.", "known_error": "It was about 4% under the measured density in 32 chalcogenide glasses and films.", "g_per_cm3": 3.97}, "thermal_conductivity": {"method": "Calculated by the harmonic theory of Allen and Feldman, in r²SCAN+rVV10 without spin, by our plane-wave PAW DFT code. That relaxed each cell's atoms again at its volume, to 0.003 eV/Å, and found its force constants by perturbation theory, at 300 eV and Γ. They were interpolated to 4×4×4 wavevectors, with the long-ranged forces of the Born charges. Those forces are left out in cells 1, 3, 5 and 6, where the filled and empty levels at that k-point, which may be a defect's, lie within 0.5 eV, and the levels there are smeared by 0.05 eV. A mode's diffusivity sums its couplings to the others by the heat flux, and we gave that sum's delta function a Gaussian's standard deviation of 0.44 to 0.46 meV, which is four spacings of the lower half of the modes. The modes have Bose–Einstein statistics, and the structure is frozen at every temperature. Anharmonicity, the long free paths of sound waves, any electrons' heat and a film's interfaces are left out.", "known_error": "It usually reads low, and it failed its check on changes. For about 35 chalcogenide glasses and films at room temperature, it gave a median of about 0.75 of the measured value, and 0.6 to 1.15 for eight in ten. Most bulk selenides read about 0.7, as did Ge₂Sb₂Te₅, the best-measured film, while one laboratory's films and two Te-rich glasses mostly read high. It followed the changes among bulk Ge–Ga–Se glasses, but among like tellurides it did worse than assuming none. Other temperatures are unchecked, and many such glasses soften or crystallise below 600 K.", "numerical_tests": "In tests on about ten chalcogenide cells, another k-point moved the value at 300 K by up to 4%, and the recommended 500 eV by about 1% at most. Leaving out the Born charges' forces lowered it by 2 to 6%. VASP's force constants, with our own sum, gave 7% more in one cell. Twice the atoms moved GeSe₂'s by −1 ± 3%.", "cautions": ["Some of these results are doubtful; see the notes after them."], "at_300_k_w_per_m_k": 0.171, "its_standard_error_over_the_cells": 0.004, "by_cell_at_300_k_w_per_m_k": {"1": 0.163, "2": 0.162, "3": 0.186, "4": 0.166, "5": 0.174, "6": 0.172}, "thermal_diffusivity_at_300_k_mm2_per_s": 0.127, "by_temperature_w_per_m_k": {"100 K": 0.147, "150 K": 0.159, "200 K": 0.165, "250 K": 0.169, "300 K": 0.171, "400 K": 0.173, "500 K": 0.174, "600 K": 0.174}, "notes_on_the_results": {"cautions": ["In cells 1 and 3, some interpolated modes away from Γ are imaginary, and are left out."]}}, "minimum_thermal_conductivity": {"method": "Cahill and Pohl's formula, for comparison, with the speeds of sound from Voigt's averages of VASP's r²SCAN+rVV10 elastic constants. For those a learned potential proposed how the ions follow a strain.", "known_error": "It reads high. For about 35 chalcogenides, the value at 300 K was a median 1.3 times the measured one, and 1.1 to 2.1 for eight in ten. Such cells' Young's moduli average about 14% under the measured ones, so the speeds are probably a little low.", "longitudinal_and_transverse_speeds_km_per_s": [2.46, 1.32], "at_300_k_w_per_m_k": 0.3, "at_high_temperature_w_per_m_k": 0.3}, "thermodynamics": {"method": "Our harmonic sums over the same r²SCAN+rVV10 modes of our DFT code, at constant volume.", "known_error": "They weren't checked against measurements. They leave out anharmonicity, expansion, the glass transition and the configurational entropy.", "heat_capacity_j_per_g_k": {"100 K": 0.233, "150 K": 0.284, "200 K": 0.313, "250 K": 0.329, "300 K": 0.339, "400 K": 0.35, "500 K": 0.356, "600 K": 0.359}, "vibrational_entropy_at_300_k_j_per_k_and_mole_of_atoms": 38.4, "zero_point_energy_mev_per_atom": 31.7}, "vibrations": {"method": "Our sums over the same harmonic r²SCAN+rVV10 modes and Allen–Feldman diffusivities of our DFT code, with the cells pooled. A participation ratio is 1 where all atoms share a mode's energy equally.", "known_error": "They weren't checked against measurements. In four cells of various glasses, VASP's wavenumbers agreed within about 5 cm⁻¹ (root mean square). So small a cell describes the lowest band poorly, and overstates a localised mode's participation ratio.", "columns": ["per cent of the modes", "their mean diffusivity in mm²/s", "per cent of the conductivity at 300 K", "their mean participation ratio at Γ", "per cent of the infrared intensity at Γ, by the Born charges of cells 2 and 4"], "by_wavenumber_per_cm": {"0 to 50": [15.0, 0.328, 41.7, 0.35, 3.2], "50 to 100": [22.0, 0.161, 29.9, 0.36, 7.1], "100 to 150": [17.4, 0.091, 13.1, 0.3, 14.6], "150 to 200": [10.1, 0.055, 4.4, 0.16, 16.5], "200 to 250": [6.1, 0.039, 1.9, 0.08, 9.3], "250 to 300": [11.7, 0.061, 5.2, 0.13, 31.1], "300 to 350": [11.4, 0.044, 3.5, 0.12, 11.8], "350 to 400": [2.3, 0.006, 0.1, 0.04, 3.1], "400 to 450": [0.9, 0.001, 0.0, 0.02, 0.8], "450 to 500": [2.4, 0.002, 0.0, 0.03, 1.0], "500 to 550": [0.5, 0.0, 0.0, 0.02, 0.8], "550 to 600": [0.1, 0.001, 0.0, 0.02, 0.7]}}, "run_times": ["r²SCAN+rVV10 relaxation, perturbation theory and Allen–Feldman sums in our DFT code, 4 runs (98 to 102 atoms): 528 to 882 s each on 16 vCPUs (AMD EPYC).", "r²SCAN+rVV10 relaxation, perturbation theory with a field and Allen–Feldman sums in our DFT code, 2 runs (102 atoms): 710 to 746 s each on 16 vCPUs (AMD EPYC)."]}